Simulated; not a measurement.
{"formula": "ZnGeAsP", "space_group": "R3m", "property": "Seebeck coefficient against doping and temperature", "of": {"carriers": "electrons"}, "method": {"name": "Boltzmann equation at a constant relaxation time, on r²SCAN's bands with spin–orbit coupling", "program": "The DFT code and BoltzTraP2 26.3.1", "known_error": "In our tests on six undoped semimetals at 300 K, it had the wrong sign in four, and missed the measured coefficients by 9 to 177 μV/K. In later tests with the DFT code on ScAs and WSi₂, whose bands overlap by over 1 eV, it had the right signs, and missed their small coefficients by up to 7 μV/K. In our tests on 18 doped crystals with gaps under 1 eV in r²SCAN, it missed 76 measured coefficients by 24 μV/K in the median, and nine in ten by under 100."}, "notes": ["BoltzTraP2 interpolated the bands from 598 k-points that symmetry leaves distinct, and misses further points near the edges by about 1 meV.", "Each mass is that of one parabolic band with as many electrons and the same conductivity or Seebeck coefficient. Those are of the electrons alone, and count the undoped crystal's own among them.", "The values without an axis are for grains of all orientations side by side.", "While one sign of carrier conducts, the coefficient depends on how the relaxation time changes with energy, and not on its length. The second set of values has scattering in proportion to the density of states, which in doped crystals missed measurements by more, nearly always falling short, and sometimes had the wrong sign. Among undoped semimetals it had the measured sign in CoSi, NbP, NbAs, TaAs and ScAs, but on r²SCAN's bands not in Fe₂VAl.", "The highest power factor is sought among the dopings of 10¹⁷ to 10²¹ per cm³ that give the coefficient the carriers' own sign, and leave the Fermi level within 0.5 eV of the overlap.", "Doping only moves the Fermi level in the static crystal's bands, which is crude at 10²¹ per cm³. Phonon drag and polarons are left out, and whether the crystal can be so doped or so heated isn't calculated."], "caution": "Some of these results are doubtful; see the notes after them.", "structure": {"cell": {"a": 3.927, "c": 19.224}, "sites": [["Zn", "3a", 0, 0, 0], ["Ge", "3a", 0, 0, 0.4774], ["As", "3a", 0, 0, 0.8661], ["P", "3a", 0, 0, 0.3593]], "relaxed_in": "r²SCAN", "starting_structure": "a calculated one from the Alexandria database"}, "values": {"net_doping_per_cm3": [1e+18, 1e+19, 1e+20, 1e+21], "seebeck_coefficient_microvolt_per_K": {"300 K": [-77, -101, -106, -26], "600 K": [-74, -83, -125, -51], "900 K": [-73, -78, -114, -75]}, "seebeck_coefficient_with_scattering_by_density_of_states_microvolt_per_K": {"300 K": [-72, -89, -87, -10], "600 K": [-79, -84, -98, -20], "900 K": [-77, -79, -90, -32]}, "seebeck_coefficient_by_axis_microvolt_per_K": {"a": {"300 K": [-61, -88, -106, -27], "600 K": [-60, -70, -122, -53], "900 K": [-60, -65, -108, -77]}, "c": {"300 K": [-132, -144, -107, -21], "600 K": [-123, -129, -136, -43], "900 K": [-121, -124, -136, -65]}}, "conductivity_over_relaxation_time_1e18_per_ohm_m_s": {"300 K": [4.2, 4.5, 13, 110], "600 K": [10, 11, 16, 100], "900 K": [18, 18, 23, 100]}, "conductivity_over_relaxation_time_by_axis_1e18_per_ohm_m_s": {"a": {"300 K": [4.8, 5.2, 15, 120], "600 K": [12, 13, 19, 120], "900 K": [21, 22, 26, 120]}, "c": {"300 K": [2.8, 3.2, 10, 69], "600 K": [6.9, 7.2, 12, 68], "900 K": [11, 12, 15, 66]}}, "undoped_seebeck_coefficient_microvolt_per_K": {"300 K": -74, "600 K": -73, "900 K": -72}, "undoped_seebeck_coefficient_with_scattering_by_density_of_states_microvolt_per_K": {"300 K": -70, "600 K": -78, "900 K": -77}, "undoped_seebeck_coefficient_by_axis_microvolt_per_K": {"a": {"300 K": -58, "600 K": -59, "900 K": -59}, "c": {"300 K": -131, "600 K": -123, "900 K": -121}}, "undoped_conductivity_over_relaxation_time_1e18_per_ohm_m_s": {"300 K": 4.1, "600 K": 10, "900 K": 18}, "undoped_conductivity_over_relaxation_time_by_axis_1e18_per_ohm_m_s": {"a": {"300 K": 4.8, "600 K": 12, "900 K": 21}, "c": {"300 K": 2.7, "600 K": 6.8, "900 K": 11}}, "undoped_carriers_of_each_sign_per_cm3": {"300 K": 2.1e+19, "600 K": 5.6e+19, "900 K": 1e+20}, "fermi_level_above_the_conduction_band_bottom_eV": {"300 K": [0.01, 0.02, 0.08, 0.39], "600 K": [0.01, 0.02, 0.07, 0.38], "900 K": [0.02, 0.02, 0.07, 0.37]}, "conductivity_mass_in_electron_masses": {"300 K": [0.22, 0.22, 0.22, 0.27], "600 K": [0.23, 0.23, 0.23, 0.27], "900 K": [0.24, 0.24, 0.24, 0.28]}, "seebeck_mass_in_electron_masses": {"300 K": [0.99, 0.99, 0.9, 0.85], "600 K": [0.88, 0.88, 0.86, 0.86], "900 K": [0.85, 0.85, 0.85, 0.87]}, "highest_power_factor_over_relaxation_time_1e10_W_per_m_K2_s": {"300 K": 15, "600 K": 36, "900 K": 62}, "doping_at_that_power_factor_per_cm3": {"300 K": 1e+20, "600 K": 3e+20, "900 K": 5e+20}, "seebeck_coefficient_at_that_power_factor_microvolt_per_K": {"300 K": -108, "600 K": -101, "900 K": -101}, "overlap_of_these_bands_eV": 0.02}, "ground_state": {"method": "r²SCAN", "program": "dft", "energy_above_hull_meV_per_atom": 48, "magnetic_order": "none"}, "notes_on_the_results": {"notes": ["The undoped crystal's own electrons and holes change the coefficient by 10 μV/K or more up to 10¹⁹ per cm³ at 300 K, up to 10²⁰ at 600 K and up to 10²⁰ at 900 K, and the second set's often at heavier doping and lower temperature too. Those values hang on the overlap, and on giving electrons and holes the same relaxation time. r²SCAN can close a real gap. HSE06 gives these bands a gap of 0.04 eV.", "The bands have an overlap of 0.02 eV, against an overlap of 0.07 eV without spin–orbit coupling. A narrow gap or an overlap can change much with the method, and these results with it.", "Within 0.3 eV of their bottom, the conduction bands have minima at a point near k = (0, 0, 0.39) (2 valleys) and at the zone-boundary point k = (0, 0.5, 1) (3 valleys, 0.02 eV higher). Here k is in the reciprocal axes of the conventional cell. Valleys with a barrier of under 15 meV between them count as one.", "If the real crystal has a gap, even HSE06 may leave it too narrow or closed, since the structure was relaxed without one, which can move the bonds that set it.", "The undoped values hang on the overlap, and the coefficient above all on the assumption that electrons and holes have the same relaxation time.", "The remaining notes are on the crystal's structure and ground state.", "Another structure of this formula, one from the Materials Project in space group I2_12_12_1, lies 41 meV per atom below the crystal.", "The ground state's bands, in r²SCAN, touch or overlap only slightly, and that functional can close a real gap."]}, "run_times": {"this_property": ["r²SCAN+SOC single point with band energies, 4 runs (4 atoms, 784 k-points): from 10 s (bands at 58 k-points) to 17 s (bands at 205 k-points) on 16 vCPUs (AMD EPYC), summing to 59 s.", "BoltzTraP2, band interpolation and Boltzmann transport (4 atoms, 10 bands, 598 irreducible k-points): 44 s on 4 vCPUs (AMD EPYC).", "BoltzTraP2, band interpolation and search for valleys (4 atoms, 10 bands, 598 irreducible k-points): 40 s on 4 vCPUs (AMD EPYC).", "Together these used 21 vCPU-minutes."]}}